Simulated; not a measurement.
{"formula": "Ca2Pd3Sn", "space_group": "R-3m", "property": "relaxed structure and formation energy", "method": {"name": "r²SCAN", "program": "dft", "known_error": "On alloys and other crystals with few anions or none in our tests, it missed measured formation enthalpies by 0.05 eV per atom and volumes by 1.5% on average. Its competing phases and elements may have used one too. Put on one zero, their energies agreed within 0.13 meV per atom in nine of ten, but about one magnetic run in fifty ended in another state."}, "notes": ["A learned potential took the relaxation's first steps, and DFT finished it. No distortion of lower symmetry was looked for, except any that an order of spins or orbitals brings, so the crystal may be unstable against one.", "The values with spin–orbit coupling rest on a further run, with no atom moved. All the others leave it out.", "The hull is built from a list of measured and predicted phases of these elements, in the same method. Most of those were relaxed by a learned potential and then loosely by DFT, which in a few left the potential's cell as it was.", "In our tests the cohesive energies of 22 transition metals missed by 0.4 eV per atom on average, and a compound carries its elements' errors in proportion.", "The states at the Fermi level are averaged over about 0.1 eV.", "Our list of phases has no other structure of this formula, so none was compared.", "r²SCAN puts grey tin, the reference for Sn, about 0.1 eV per atom too far below white tin, the metal (against the real difference in Mehl et al., arXiv:2010.07168). So a metal's formation energy can be about 0.1 eV too high for each Sn atom, as our fit to measured intermetallics also finds, with a wide scatter. That changes its energy above the hull only where elemental Sn is a competing phase."], "values": {"formation_energy_eV_per_atom": -0.806, "energy_above_hull_meV_per_atom": 0, "cohesive_energy_eV_per_atom": 4.09, "band_gap_eV": 0.0, "states_at_fermi_level_per_eV_per_atom": 0.26, "unenhanced_sommerfeld_coefficient_mJ_per_K2_per_mol_of_atoms": 0.61, "density_g_per_cm3": 7.07, "volume_Å3_per_atom": 20.27, "magnetic_order": "none", "formation_energy_with_spin_orbit_eV_per_atom": -0.802, "band_gap_with_spin_orbit_eV": 0.0, "states_at_fermi_level_with_spin_orbit_per_eV_per_atom": 0.26, "dimensions_of_bonding": 3, "is_polar": false, "nearest_neighbours_Å": {"Pd–Sn": 2.71, "Ca–Pd": 3.12}, "neighbours": {"Ca": "9 Pd (3 at 3.12 and 6 at 3.30 Å), 4 Ca (1 at 3.28 and 3 at 3.46 Å) and 3 Sn at 3.34 Å", "Pd": "2 Sn at 2.71 Å, 4 Pd at 2.86 Å and 6 Ca (2 at 3.12 and 4 at 3.30 Å)", "Sn": "6 Pd at 2.71 Å and 6 Ca at 3.34 Å [icosahedron]"}, "lowest_mixture_of_other_formulas": [{"formula": "CaPd2", "space_group": "Fd-3m", "share_of_atoms": 0.5, "formation_energy_eV_per_atom": -0.716, "structure_is_from": "the Materials Project"}, {"formula": "CaPdSn", "space_group": "Pnma", "share_of_atoms": 0.5, "formation_energy_eV_per_atom": -0.843, "structure_is_from": "the Materials Project"}], "energy_above_that_mixture_meV_per_atom": -27}, "structure": {"cell": {"a": 5.725, "c": 12.854}, "sites": [["Ca", "6c", 0, 0, 0.3725], ["Pd", "9d", 0.5, 0, 0.5], ["Sn", "3a", 0, 0, 0]], "relaxed_in": "r²SCAN", "before_relaxation": {"source": "a calculated one from the Open Quantum Materials Database", "space_group": "R-3m", "cell": {"a": 5.738, "c": 12.973}, "sites": [["Ca", "6c", 0, 0, 0.3731], ["Pd", "9d", 0.5, 0, 0.5], ["Sn", "3a", 0, 0, 0]]}}, "notes_on_the_results": {"notes": ["The formation energy is relative to fcc Ca, fcc Pd (ferromagnetic in r²SCAN, unlike the real metal; the moments lower it by about 10 meV per atom) and grey Sn.", "The relaxed crystal is itself among the listed phases, one built by analogy with a form of Ca₂Pd₃Ge.", "No lower state came from starting with parallel spins.", "Its electrons could fill whole bands, but these overlap the next by at least 1.29 eV."]}, "run_times": {"relaxation_and_ground_state": ["The learned potential PET-MAD, first guess at the structure, which DFT may not use (6 atoms): 10 s on 4 vCPUs (Intel Xeon).", "r²SCAN single point, 5 runs (6 atoms): from 6 s (7×7×7 k-mesh, light settings) to 15 s (9×9×9 k-mesh) on 4 vCPUs (AMD EPYC), summing to 54 s.", "r²SCAN relaxation (6 atoms, 7×7×7 k-mesh, 4 steps): 10 s on 4 vCPUs (AMD EPYC).", "r²SCAN relaxation (6 atoms, 9×9×9 k-mesh, 4 steps): 11 s on 16 vCPUs (AMD EPYC).", "r²SCAN single point with band energies (6 atoms, 432 k-points, bands at 189 k-points): 16 s on 4 vCPUs (AMD EPYC).", "r²SCAN single point with density of states (6 atoms, 175 k-points, 1,400-point k-mesh for the density of states): 12 s on 4 vCPUs (AMD EPYC).", "r²SCAN+SOC single point with density of states (6 atoms, 175 k-points, 1,400-point k-mesh for the density of states): 21 s on 16 vCPUs (AMD EPYC).", "Together these used 15 vCPU-minutes."]}}